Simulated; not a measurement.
{"material": "amorphous SiO₂/largely crystalline HfO₂ with an oxide layer of 75% Pm and 25% Lu", "family": "dipole layers between amorphous silica and largely crystalline hafnia", "design": {"dopant": "Pm", "codopant": "Lu", "share": 25}, "added_cations_1e14_per_cm2": {"Lu": 1.81, "Pm": 5.44}, "method": "Learned potentials made this structure. NEP89 quenched the two films, and PET-MAD relaxed them, and then, with every mass set to 25 u, melted the middle of the stack at 5000 K, held it at 3200 K for 4.5 ps, cooled it to 1400 K in 9 ps and then to 100 K, and relaxed it. r²SCAN in our DFT code at 500 eV (PAW, Γ point, dipole correction) then relaxed it for up to 12 steps, towards 0.12 eV/Å. Atoms tagged 0 stayed where the potentials put them, and those tagged 2 moved as one body. The undoped stacks' and crystalline oxides' values were calculated beforehand in our DFT code, with the same PAW files. A threshold shift is the vacuum step of a blank, which is the same stack with a layer of HfO₂, less this stack's. The learned potential is poor for open 4f shells, so it melted La in place of Pm, and only the DFT relaxation tells the two apart. There Pm is trivalent, with its 4f electrons held in the core, so their levels are left out of the gap.", "check_against_measurements": "This method missed its check: for six elements, differences between mean shifts were 0.32 V off, where 0.25 was allowed and predicting no change gives 0.44. That supports a large change's direction, and not its size. The other quantities are unchecked. No measured shift was compared for Lu. No measured shift was compared for Pm.", "limits": "There is no silicon channel, gate metal or fixed charge, and the layer was put at the interface by hand. The potentials have no explicit long-range electrostatics. PET-MAD's energies favour large dipoles more than r²SCAN's do, so it probably exaggerates differences between layers. The slab's free faces can set its gap. The melt's height is fixed by an assumed volume for each oxide, which the added thickness mostly repeats.", "note": "This is one small glass. Its step scatters from glass to glass by 0.6 to 1.2 V, depending on the layer, so only the mean of many is a prediction. A state's shares are as our DFT code divides it among the atoms, and another division would give other shares.", "caution": "Some of these results are doubtful; see the notes after them.", "zero_of_the_shifts": "The blank only adds HfO₂ to HfO₂, which should shift nothing, yet its vacuum step lies 0.26 ± 0.05 V from that of the stack with no layer, for an unknown cause. So the zero of these shifts is unsure by about that much, and those from the blank were mostly more negative than the measured ones.", "threshold_shift_of_all_cells_V": {"mean": -0.465, "standard_error": 0.071, "cells": 128, "mean_from_the_stack_with_no_layer": -0.201}, "r2SCAN": {"vacuum_step_hafnia_less_silica_eV": -1.267, "slab_gap_eV": 4.032, "highest_filled_state_shares": {"Si": 0.0, "O": 0.94, "Hf": 0.03, "Lu": 0.01, "Pm": 0.01}, "lowest_empty_state_shares": {"Si": 0.0, "O": 0.4, "Hf": 0.6, "Lu": 0.0, "Pm": 0.0}, "threshold_shift_V": -0.333, "largest_force_left_eV_per_angstrom": 0.643, "dopants": {"Lu": {"effective_coordination_number": 5.19, "oxygen_bond_angstrom": 2.228, "share_of_its_oxygens_on_Si": 0.45, "share_of_its_oxygens_on_Hf": 0.64}, "Pm": {"effective_coordination_number": 5.33, "oxygen_bond_angstrom": 2.36, "share_of_its_oxygens_on_Si": 0.64, "share_of_its_oxygens_on_Hf": 0.43}}, "Si_O_Si_bridges": 38, "oxygens_on_one_Si": 20, "O_O_bonds": 0}, "structure_from_the_learned_potentials": {"cell_angstrom": [10.5, 10.5, 29.0], "elements": "Si Si Si Si O Si O O O O O O O O Si O Si O O O O Si Si O Si O Si Si O Si O Si O O Si O O Si Si O Si O O O Si O Si O O O O O O O O Si O O O Si O O O O O O Si O O O Si O O O O Hf Hf Hf O O Hf O Hf O Hf O O Hf O O Hf Hf O O Hf Hf O O Hf Hf O O O O Hf O O Hf O Hf O O Hf O O O O O O O Hf O O O O Hf Hf O O O O O Hf Hf O O O O O O O O Hf Hf O Lu Pm O O O O Lu O Pm O O Pm O O O Pm Pm Pm O", "tags": "10110101010010101001100110010000001010010001110011011111001011010101111012222222211112211112212111111122111221212121221211121121221112221212222211111111111111111111", "positions_angstrom": [[6.387, 5.486, 14.185], [0.029, 0.477, 6.127], [1.594, 2.219, 16.606], [1.358, 1.044, 9.812], [0.359, 4.674, 5.488], [9.692, 2.879, 11.021], [9.82, 3.483, 7.51], [8.85, 1.945, 12.016], [0.684, 6.24, 7.698], [7.113, 4.258, 13.5], [0.181, 1.954, 5.476], [3.672, 9.9, 7.779], [9.814, 7.582, 10.003], [10.15, 7.222, 5.499], [4.571, 3.956, 9.439], [7.643, 7.976, 5.577], [10.206, 6.321, 9.019], [6.54, 6.491, 7.375], [8.519, 3.264, 5.207], [5.049, 4.977, 15.023], [2.053, 5.988, 11.893], [5.299, 6.483, 8.387], [2.772, 0.63, 7.178], [2.984, 7.43, 15.642], [8.94, 8.637, 10.94], [7.267, 3.893, 7.429], [9.726, 9.904, 8.648], [2.568, 9.012, 15.63], [4.418, 3.445, 7.878], [9.18, 8.419, 6.004], [9.658, 9.838, 5.328], [4.358, 3.107, 6.308], [4.987, 6.878, 5.296], [2.139, 1.494, 8.406], [6.574, 8.194, 12.886], [1.559, 10.446, 6.336], [3.129, 4.611, 9.847], [0.732, 6.16, 6.068], [6.57, 6.749, 5.787], [5.157, 7.996, 8.945], [3.713, 6.039, 5.959], [9.44, 8.628, 7.623], [3.912, 6.239, 7.563], [5.11, 2.922, 10.518], [3.793, 8.834, 9.103], [3.902, 9.776, 16.281], [8.556, 4.02, 8.384], [9.779, 0.637, 7.572], [1.173, 9.106, 16.533], [4.309, 5.145, 17.743], [2.232, 6.563, 5.566], [0.209, 2.142, 9.998], [5.534, 5.308, 9.449], [9.986, 9.023, 12.126], [8.52, 3.391, 9.899], [1.263, 4.682, 12.717], [7.074, 5.351, 5.136], [8.817, 5.601, 8.707], [10.487, 4.015, 11.891], [9.993, 3.36, 5.899], [0.725, 5.474, 9.912], [3.655, 9.628, 10.444], [3.708, 4.437, 5.611], [0.705, 10.024, 9.409], [3.584, 1.677, 6.219], [1.075, 2.749, 19.91], [7.146, 3.866, 5.805], [1.954, 0.782, 11.301], [2.676, 7.417, 9.712], [8.659, 9.859, 9.856], [2.246, 5.876, 10.252], [5.812, 2.971, 5.574], [9.577, 7.646, 15.677], [0.702, 6.641, 23.811], [7.705, 6.641, 23.804], [4.205, 0.022, 22.333], [5.954, 2.687, 23.434], [7.704, 0.024, 22.335], [5.954, 4.157, 22.041], [9.457, 6.686, 21.848], [9.454, 2.686, 23.44], [5.741, 0.86, 17.955], [4.728, 9.596, 18.18], [9.191, 8.307, 18.427], [0.434, 9.541, 18.407], [5.956, 6.685, 21.848], [9.455, 4.158, 22.05], [8.017, 7.401, 16.877], [4.673, 7.687, 19.05], [2.04, 6.322, 18.297], [8.942, 1.793, 16.588], [7.705, 5.272, 22.331], [7.7, 3.834, 23.861], [0.714, 8.077, 19.878], [0.705, 5.274, 22.336], [8.01, 4.223, 18.415], [6.052, 6.662, 13.085], [9.32, 5.807, 17.86], [2.213, 4.319, 19.093], [2.502, 1.178, 19.682], [4.412, 0.307, 20.108], [8.085, 0.464, 15.408], [2.451, 1.438, 21.851], [2.453, 9.41, 22.05], [9.724, 1.792, 19.742], [3.526, 2.74, 19.018], [1.626, 3.775, 17.198], [0.702, 0.024, 22.336], [5.956, 1.434, 21.851], [5.606, 5.714, 19.428], [2.451, 6.689, 21.853], [8.011, 2.837, 19.971], [4.204, 5.273, 22.332], [7.426, 3.141, 16.767], [4.206, 6.639, 23.806], [5.378, 1.494, 14.068], [9.453, 9.409, 22.045], [4.205, 3.832, 23.859], [3.758, 5.438, 20.237], [5.955, 9.407, 22.044], [6.266, 1.647, 19.796], [0.652, 5.376, 20.208], [7.783, 5.628, 20.127], [0.704, 1.392, 23.811], [6.732, 6.058, 17.824], [9.679, 6.708, 19.717], [2.454, 2.686, 23.436], [7.671, 0.346, 20.229], [7.703, 9.083, 23.861], [0.701, 9.084, 23.862], [0.632, 0.207, 20.168], [0.243, 1.916, 15.711], [2.656, 7.415, 19.773], [2.453, 7.937, 23.438], [4.205, 9.081, 23.86], [0.704, 3.834, 23.864], [7.581, 8.779, 14.051], [7.704, 1.392, 23.81], [2.937, 2.086, 15.72], [4.204, 1.39, 23.805], [2.454, 4.159, 22.047], [9.454, 1.438, 21.854], [5.955, 7.935, 23.434], [9.453, 7.936, 23.434], [0.754, 5.362, 14.08], [4.905, 6.616, 16.392], [4.936, 3.132, 16.723], [5.333, 9.206, 13.135], [7.096, 6.354, 15.38], [6.228, 8.624, 16.899], [2.369, 3.538, 12.942], [6.072, 10.153, 14.971], [2.127, 9.611, 14.154], [0.868, 6.092, 16.132], [2.682, 9.377, 18.864], [9.639, 3.07, 18.107], [9.746, 9.548, 14.433], [9.48, 0.511, 18.07], [6.006, 3.724, 19.044], [7.485, 8.206, 11.504], [6.659, 2.517, 12.223], [3.129, 1.555, 13.384], [1.961, 8.876, 11.706], [1.63, 1.074, 17.803]]}, "structure_after_r2SCAN": {"cell_angstrom": [10.5, 10.5, 29.0], "elements": "Si Si Si Si O Si O O O O O O O O Si O Si O O O O Si Si O Si O Si Si O Si O Si O O Si O O Si Si O Si O O O Si O Si O O O O O O O O Si O O O Si O O O O O O Si O O O Si O O O O Hf Hf Hf O O Hf O Hf O Hf O O Hf O O Hf Hf O O Hf Hf O O Hf Hf O O O O Hf O O Hf O Hf O O Hf O O O O O O O Hf O O O O Hf Hf O O O O O Hf Hf O O O O O O O O Hf Hf O Lu Pm O O O O Lu O Pm O O Pm O O O Pm Pm Pm O", "tags": "10110101010010101001100110010000001010010001110011011111001011010101111012222222211112211112212111111122111221212121221211121121221112221212222211111111111111111111", "positions_angstrom": [[6.479, 5.966, 13.724], [0.029, 0.477, 6.127], [1.492, 2.903, 15.866], [1.305, 1.094, 9.748], [0.359, 4.674, 5.488], [9.644, 2.918, 10.975], [9.82, 3.483, 7.51], [8.892, 1.982, 12.046], [0.684, 6.24, 7.698], [6.906, 4.872, 12.643], [0.181, 1.954, 5.476], [3.672, 9.9, 7.779], [9.783, 7.596, 10.009], [10.15, 7.222, 5.499], [4.525, 4.0, 9.428], [7.643, 7.976, 5.577], [10.194, 6.337, 9.012], [6.54, 6.491, 7.375], [8.519, 3.264, 5.207], [5.174, 5.499, 14.604], [1.966, 6.331, 11.756], [5.299, 6.483, 8.387], [2.772, 0.63, 7.178], [2.631, 8.073, 14.988], [8.98, 8.724, 10.914], [7.267, 3.893, 7.429], [9.726, 9.904, 8.648], [2.358, 9.682, 15.072], [4.418, 3.445, 7.878], [9.18, 8.419, 6.004], [9.658, 9.838, 5.328], [4.358, 3.107, 6.308], [4.987, 6.878, 5.296], [2.139, 1.494, 8.406], [6.592, 8.782, 12.851], [1.559, 10.446, 6.336], [3.155, 4.788, 9.815], [0.732, 6.16, 6.068], [6.57, 6.749, 5.787], [5.161, 7.986, 8.966], [3.713, 6.039, 5.959], [9.44, 8.628, 7.623], [3.912, 6.239, 7.563], [4.926, 2.932, 10.549], [3.796, 8.843, 9.101], [3.7, 10.395, 15.678], [8.556, 4.02, 8.384], [9.779, 0.637, 7.572], [0.969, 9.997, 15.881], [4.035, 5.841, 17.022], [2.232, 6.563, 5.566], [0.14, 2.167, 9.944], [5.572, 5.283, 9.424], [10.074, 9.224, 11.992], [8.422, 3.35, 9.874], [1.134, 4.914, 12.446], [7.074, 5.351, 5.136], [8.817, 5.601, 8.707], [10.331, 4.178, 11.716], [9.993, 3.36, 5.899], [0.755, 5.504, 9.86], [3.718, 9.648, 10.446], [3.708, 4.437, 5.611], [0.699, 10.036, 9.402], [3.584, 1.677, 6.219], [0.936, 3.516, 19.169], [7.146, 3.866, 5.805], [1.978, 0.872, 11.174], [2.617, 7.571, 9.536], [8.629, 9.898, 9.81], [2.246, 6.052, 10.148], [5.812, 2.971, 5.574], [9.712, 8.38, 15.053], [0.494, 7.386, 23.041], [7.497, 7.385, 23.034], [3.997, 0.767, 21.564], [5.746, 3.431, 22.664], [7.496, 0.768, 21.565], [5.746, 4.902, 21.271], [9.249, 7.43, 21.078], [9.246, 3.431, 22.671], [5.578, 1.503, 17.13], [4.516, 10.239, 17.567], [8.983, 9.025, 17.641], [0.172, 10.274, 17.732], [5.748, 7.429, 21.078], [9.247, 4.902, 21.28], [7.918, 8.074, 15.932], [4.444, 8.371, 18.409], [1.835, 7.054, 17.555], [8.875, 2.58, 15.857], [7.497, 6.016, 21.561], [7.492, 4.579, 23.091], [0.471, 8.822, 19.178], [0.497, 6.018, 21.567], [7.799, 4.964, 17.574], [5.772, 7.4, 13.165], [9.171, 6.523, 17.114], [2.102, 5.048, 18.332], [2.324, 1.909, 18.93], [4.238, 1.02, 19.35], [8.065, 1.183, 14.737], [2.243, 2.182, 21.082], [2.245, 10.155, 21.28], [9.591, 2.611, 18.988], [3.393, 3.43, 18.273], [1.508, 4.449, 16.466], [0.494, 0.769, 21.567], [5.748, 2.179, 21.081], [5.411, 6.433, 18.627], [2.243, 7.433, 21.083], [7.824, 3.55, 19.139], [3.996, 6.017, 21.562], [7.246, 3.778, 16.017], [3.998, 7.384, 23.037], [5.353, 2.246, 13.819], [9.245, 10.153, 21.275], [3.997, 4.576, 23.09], [3.574, 6.146, 19.493], [5.747, 10.151, 21.274], [6.081, 2.359, 19.002], [0.479, 6.142, 19.447], [7.561, 6.355, 19.332], [0.496, 2.136, 23.042], [6.502, 6.791, 16.98], [9.453, 7.441, 18.939], [2.246, 3.43, 22.667], [7.42, 1.037, 19.472], [7.495, 9.827, 23.092], [0.493, 9.828, 23.092], [0.423, 0.973, 19.433], [0.168, 2.534, 14.954], [2.402, 8.128, 19.056], [2.245, 8.681, 22.668], [3.997, 9.826, 23.091], [0.496, 4.579, 23.094], [7.522, 9.179, 14.158], [7.496, 2.136, 23.041], [2.87, 2.692, 15.067], [3.996, 2.134, 23.036], [2.246, 4.903, 21.278], [9.246, 2.182, 21.084], [5.747, 8.679, 22.664], [9.245, 8.68, 22.664], [0.595, 5.526, 13.798], [4.614, 7.286, 15.649], [4.783, 3.742, 16.051], [5.63, 10.064, 12.813], [7.647, 6.504, 14.703], [5.953, 9.228, 16.27], [2.302, 3.83, 12.444], [6.062, 10.925, 14.79], [2.019, 10.273, 13.584], [0.618, 6.663, 15.583], [2.468, 10.08, 18.179], [9.51, 3.878, 17.335], [9.804, 10.361, 13.957], [9.29, 1.302, 17.368], [5.816, 4.428, 18.236], [7.564, 8.394, 11.601], [6.694, 2.813, 12.022], [3.239, 1.967, 12.851], [1.952, 8.992, 11.59], [1.441, 1.819, 17.11]]}, "notes_on_the_results": {"known_limit": "Where our DFT code holds a lanthanide's 4f shell in the core, it uses pslibrary's PAW files with an added f projector. That projector was set by agreement with VASP, so a repeat in VASP isn't wholly independent. "}, "run_times": ["melt and quench of 2 cells with the learned potential PET-MAD, 64 runs (164 atoms): 3,929 to 6,379 s each on 4 vCPUs (AMD EPYC).", "r²SCAN relaxation in our DFT code, 128 runs (164 atoms): 197 to 1,053 s each on 16 vCPUs (AMD EPYC, Intel Xeon).", "HSE06 single point in our DFT code, 4 runs (164 atoms): 778 to 956 s each on 16 vCPUs (AMD EPYC, Intel Xeon)."]}